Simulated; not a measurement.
{"formula": "Ag8AuF6", "space_group": "P-3", "property": "Mössbauer parameters", "of": {"nucleus": "197Au"}, "method": {"name": "r²SCAN", "program": "dft", "known_error": "Those of linear gold(I) were 11 to 38% too small, and those of square-planar gold(III) up to 1.9 mm/s off, most of all where the measured one is near zero."}, "notes": ["Spin–orbit coupling is left out, which can move the gradients at and beside Au. In our tests it moved some heavy elements' by next to nothing, and Bi's in Bi₂Se₃ by over half."], "values": {"sites": {"Au": {"isomer_shift_mm_per_s": null, "quadrupole_splitting_mm_per_s": 0.21, "Vzz_1e21_V_per_m2": 1.98, "asymmetry": 0, "Vzz_axis": "along c"}}}, "structure": {"cell": {"a": 6.53, "c": 6.296}, "sites": [["Ag", "2d", "1/3", "2/3", 0.0862], ["Ag", "6g", 0.0925, 0.3805, 0.7418], ["Au", "1a", 0, 0, 0], ["F", "6g", 0.0903, 0.3877, 0.3607]], "relaxed_in": "r²SCAN", "starting_structure": "a calculated one from the Alexandria database"}, "ground_state": {"method": "r²SCAN", "program": "dft", "energy_above_hull_meV_per_atom": 107, "magnetic_order": "none"}, "notes_on_the_results": {"notes": ["The parameters are for atoms at rest. Velocities are for the γ ray of 77.3 keV. The splitting has the sign of eQVzz, for the ground level's tabulated quadrupole moment Q of +547 mb (Stone, IAEA, INDC(NDS)-0833, 2021).", "At Au the isomer shift comes out as +1.77 mm/s.", "At Au, a coarser mesh of k-points changes the quadrupole splitting by 0.02 mm/s.", "By Löwdin's projections in the DFT code, Au's d orbitals hold 9.86 electrons, and dxy + dx²−y² − (dxz + dyz)/2 − dz² is −0.03, with z along the axis of Vzz. These counts move charge from anions to cations, so they compare only between sites with like neighbours, and to about 0.03 electron. A positive imbalance makes Vzz more positive, but uneven p orbitals, which aren't counted, often outweigh it.", "The isomer shift is against a source in Pt, from the density at the nucleus by a straight line that is fitted to the measured shifts of 12 sites. It misses those by nearly a fifth of their range, so the shift isn't given as a value."]}, "run_times": {"this_property": ["r²SCAN single point with electric field gradients (15 atoms, 10×10×10 k-mesh): 22 s on 16 vCPUs (Intel Xeon).", "r²SCAN single point with electric field gradients on a coarser k-mesh as a check (15 atoms, 8×8×8 k-mesh): 36 s on 4 vCPUs (Intel Xeon).", "r²SCAN single point (15 atoms, 8×8×8 k-mesh): 27 s on 16 vCPUs (Intel Xeon).", "Together these used 15 vCPU-minutes."]}}